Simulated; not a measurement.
{"film": "amorphous Ga–Zn oxide (Ga:Zn = 1:2)", "defect": "an oxygen vacancy", "method": "Plane-wave PAW DFT in VASP 6.6.1, with the potentials In_d, Ga_d_GW, Zn, O and H, at 450 eV, in a periodic amorphous cell of about 72 metal atoms, made self-consistent at the one k-point (¼, ¼, ¼). Each run begins with a rough one in PBEsol, which in a charged cell gives a BRMIX warning, as it starts from neutral atoms. Every run is a single point at a structure that r²SCAN relaxed in our DFT code, in a cell that a learned potential had quenched. A defect's structure is a minimum from a search about one site. It needn't be the lowest there, nor its charge the stable one. The cell has one defect for about 100 O, and a uniform background cancels any charge. Its O are matched to the perfect film's by the least movement, which also names any vacant site, and a distance from the defect is from the nearest of that site and its H. The O K edge is the absorption of X-rays by one O's 1s electron, in the dipole approximation, as the mean of three polarisations. The cell is made self-consistent, without spin, with a whole 1s electron or half of one taken from that O and from the cell, in the meta-GGA r²SCAN or LAK. With that density held, the empty levels are found at four special k-points. A line's energy is its level, plus the cost in total energy of the whole hole in the same functional, plus one constant for each method, which puts crystalline ZnO's highest peak at 537.6 eV, the median of seven published spectra, which span 1.1 eV. Lines are Gaussians, 1 eV wide at half height, and there are no vibrations or excitations of a second electron. Everything is for 528 to 548 eV. The edge is where the cross-section first reaches 0.25 Mb, the mean energy is weighted by it, and a peak is a maximum that stands out by 3% of the highest. An initial-state shift is the depth of r²SCAN's 1s level with no hole, less the mean in the perfect cell. For that, the levels of the half of the atoms that lie furthest from the defect are aligned with the perfect cell's. The O is the hydroxyl's, or at a vacancy the one within 4 Å whose level the vacancy changes most, up or down. It's compared with the O at the same site of the perfect film. A film's spectrum would be the mean over all its O. The initial-state shifts aren't corrected for the charged defect's periodic images or background. In, Ga and Zn count as bonded to O within 2.65, 2.35 and 2.5 Å, and to H within 2.45, 2.2 and 2.25, and H to O within 1.3.", "film's_making": "The film is modelled by 7 cubic, periodic and stoichiometric cells of 156 atoms, with no surface and no hydrogen of their own. A learned potential cooled each from a melt, at 30 K/ps from 1,900 to 700 K, at no pressure. Most compositions were cooled more slowly, but those like this one then tend to crystallise. 1 more of this film's cells was dropped for beginning to crystallise. r²SCAN relaxed the cells to zero pressure, though a cube keeps a shear stress of about 1 GPa, and aged them: it put a vacancy (neutral, and +2) or a proton at each O, or a hydride beside each metal atom, relaxed, undid that and relaxed again, and kept any form that was over 0.04 eV lower with no O–O or metal–metal bond. A wider search can still find lower ones. A sputtered or ALD film isn't made so, and its structure may differ.", "known_errors": "At three sites in r²SCAN with a whole hole, a 3×3×3 mesh in place of the four k-points changed the cross-section by 1% on average, and moved the edge and peaks by at most 0.1 eV, though a faint peak can come or go. No larger cell was tried, and no second code has repeated a spectrum.", "lab_check": "Six measured peaks of crystalline β-Ga₂O₃, In₂O₃ and Mg(OH)₂ were compared with our nearest ones. On the scale that we had fixed beforehand, from the highest peaks of ZnO and MgO, r²SCAN's with a whole hole were 1.0 eV off on average, or 30% of the peaks' spacing, which misses our bar of 15%. That matched different peaks of MgO, so after seeing the spectra we set the scale here on ZnO alone. On it the miss is 0.5 eV (15%) with a whole hole in either functional, which is no fresh test. Half a hole does as well on the oxides, but gives no separate first peak in the hydroxide. The heights weren't checked, and we found no measured spectrum of a film like these or of a defect.", "series": "O K edges: oxygen vacancies in amorphous Ga–Zn oxide (Ga:Zn = 1:2)", "cell": {"name": "cell 7, site 107, from a later search", "atoms_with_no_defect": "Ga24 Zn48 O84", "side_Å": 12.62, "film's_density_g/cm³": 5.14}, "charge": "+2", "metals_about_the_vacant_site_in_the_perfect_film": "GaZn2", "atoms_within_4_Å_of_the_defect_or_described_below,_by_their_numbers_in_this_cell,_xyz_in_Å": "the vacant site: 0.00 0.00 0.00; Zn 32: 1.08 -1.05 -1.20; O 150: 1.25 -1.48 0.64; Ga 18: 1.62 0.14 1.43; O 147: 1.70 1.71 0.36; Zn 40: -0.91 1.26 -2.03; O 96: 0.70 0.33 -2.48; O 93: -2.62 0.92 -1.35; Ga 15: 0.50 3.16 0.24; O 121: 0.99 0.15 3.09; O 95: -0.43 3.10 -1.34; O 108: -1.95 -0.88 2.71; O 86: 0.46 -2.63 -2.34; O 140: -0.24 3.29 1.88; Ga 13: 1.82 -3.18 1.25; O 90: 3.48 0.43 1.72; O 135: 2.78 -1.64 -2.20; Ga 11: -0.63 -0.39 3.85; Zn 65: -3.26 2.29 -0.20", "about_this_form": ["The perfect film here is a lower form of the cell, to which the search for this defect led.", "The film doesn't go back once this defect is undone, so its changes include a lasting rearrangement."], "O": "atom 150", "is": "the most changed O within 4 Å", "neighbours_(and_how_many_O_each_metal_has)": "Ga at 1.84 Å (4 O), Zn at 1.89 Å (4 O), Ga at 1.90 Å (4 O)", "from_the_defect_Å": 2.04, "in_the_perfect_film": "Ga at 1.78 Å (4 O), Ga at 1.80 Å (4 O), Zn at 2.44 Å (5 O)", "moved_from_there_Å": 1.91, "initial-state_shift_in_r²SCAN_eV": 0.95, "of_which_the_change_from_the_perfect_film_eV": 1.34, "absorption_in_the_perfect_film": {"cross-section_in_Mb_at_every_0.5_eV_from_528_eV": {"r²SCAN, whole hole": "0.00 0.00 0.00 0.00 0.00 0.02 0.09 0.20 0.35 0.55 0.75 0.84 0.86 0.82 0.78 0.77 0.80 0.86 0.81 0.64 0.55 0.54 0.53 0.51 0.53 0.58 0.60 0.55 0.52 0.51 0.50 0.47 0.43 0.40 0.38 0.33 0.31 0.31 0.30 0.27 0.26", "r²SCAN, half a hole": "0.00 0.00 0.00 0.00 0.01 0.03 0.08 0.18 0.30 0.46 0.63 0.77 0.84 0.85 0.87 0.86 0.92 1.01 0.93 0.77 0.72 0.72 0.67 0.63 0.67 0.73 0.70 0.66 0.65 0.65 0.64 0.60 0.56 0.52 0.45 0.40 0.40 0.37 0.33 0.30 0.29", "LAK, whole hole": "0.00 0.00 0.00 0.00 0.00 0.04 0.13 0.24 0.39 0.59 0.76 0.81 0.80 0.76 0.74 0.76 0.80 0.83 0.76 0.61 0.53 0.51 0.49 0.49 0.52 0.58 0.59 0.54 0.51 0.50 0.49 0.45 0.41 0.38 0.36 0.33 0.31 0.31 0.29 0.27 0.26"}, "peaks_in_eV_(and_Mb)": {"r²SCAN, whole hole": "533.9 (0.86), 536.6 (0.86), 540.9 (0.60)", "r²SCAN, half a hole": "536.5 (1.01), 540.6 (0.73)", "LAK, whole hole": "533.5 (0.82), 536.5 (0.83), 540.8 (0.60)"}, "edge_eV": {"r²SCAN, whole hole": 531.7, "r²SCAN, half a hole": 531.8, "LAK, whole hole": 531.55}, "mean_energy_eV": {"r²SCAN, whole hole": 538.55, "r²SCAN, half a hole": 538.92, "LAK, whole hole": 538.49}}, "absorption_with_the_defect": {"cross-section_in_Mb_at_every_0.5_eV_from_528_eV": {"r²SCAN, whole hole": "0.00 0.00 0.00 0.00 0.00 0.00 0.00 0.02 0.06 0.21 0.57 0.85 0.99 1.09 1.17 1.14 0.98 0.87 0.80 0.80 0.78 0.69 0.61 0.57 0.48 0.39 0.36 0.37 0.39 0.39 0.37 0.39 0.39 0.38 0.34 0.35 0.36 0.36 0.40 0.40 0.37", "r²SCAN, half a hole": "0.00 0.00 0.00 0.00 0.00 0.00 0.00 0.02 0.07 0.22 0.40 0.59 0.79 0.97 1.12 1.17 1.14 1.05 1.04 1.11 1.06 0.94 0.87 0.76 0.62 0.52 0.49 0.51 0.51 0.49 0.48 0.47 0.45 0.41 0.42 0.43 0.42 0.45 0.44 0.41 0.42", "LAK, whole hole": "0.00 0.00 0.00 0.00 0.00 0.00 0.00 0.02 0.08 0.30 0.68 0.88 0.98 1.05 1.12 1.05 0.90 0.81 0.79 0.81 0.77 0.64 0.58 0.55 0.46 0.37 0.35 0.35 0.37 0.37 0.37 0.38 0.37 0.36 0.34 0.35 0.35 0.36 0.39 0.37 0.35"}, "peaks_in_eV_(and_Mb)": {"r²SCAN, whole hole": "535.1 (1.18)", "r²SCAN, half a hole": "535.5 (1.17), 537.6 (1.12), 546.7 (0.45)", "LAK, whole hole": "535.0 (1.12), 543.5 (0.38), 547.0 (0.39)"}, "edge_eV": {"r²SCAN, whole hole": 532.57, "r²SCAN, half a hole": 532.6, "LAK, whole hole": 532.42}, "mean_energy_eV": {"r²SCAN, whole hole": 538.63, "r²SCAN, half a hole": 539.02, "LAK, whole hole": 538.54}}, "change_from_the_perfect_film_eV": {"edge": {"r²SCAN, whole hole": 0.87, "r²SCAN, half a hole": 0.79, "LAK, whole hole": 0.88}, "mean energy": {"r²SCAN, whole hole": 0.08, "r²SCAN, half a hole": 0.1, "LAK, whole hole": 0.06}}, "run_times": ["r²SCAN ground state, with core levels and field gradients, in VASP, 2 runs (155 to 156 atoms): 368 to 645 s each on 16 vCPUs (AMD EPYC).", "r²SCAN single point with a core hole, and its absorption at that density, in VASP, 2 runs (155 to 156 atoms): 1,037 to 2,007 s each on 16 vCPUs (AMD EPYC).", "r²SCAN single point with half a core hole, and its absorption at that density, in VASP, 2 runs (155 to 156 atoms): 1,816 to 2,913 s each on 16 vCPUs (AMD EPYC).", "LAK single point with a core hole, and its absorption at that density, in VASP, 2 runs (155 to 156 atoms): 1,645 to 2,220 s each on 16 vCPUs (AMD EPYC, Intel Xeon).", "LAK ground state, with core levels and field gradients, in VASP, 2 runs (155 to 156 atoms): 519 to 623 s each on 16 vCPUs (AMD EPYC)."]}